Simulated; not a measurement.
{"formula": "InZrS2", "space_group": "R-3m", "property": "plasma frequency and Fermi velocity", "method": {"name": "r²SCAN+rVV10", "program": "The DFT code and BoltzTraP2 26.3.1", "known_error": "In our tests on 28 metals, its plasma frequencies missed the measured ones by 13% in the median and were mostly too high, most of all in the magnets Fe and FeSn, at 1.7 and 2.6 times the measured."}, "notes": ["BoltzTraP2 interpolated the bands from 256 irreducible k-points. The sums over the Fermi surface are at 300 K, without spin–orbit coupling. The plasma frequency is Drude's, unscreened. All electrons are taken to have one mean free path λ, which isn't calculated. Correlations that make electrons heavier are left out."], "structure": {"cell": {"a": 3.564, "c": 26.469}, "sites": [["In", "3a", 0, 0, 0], ["Zr", "3b", 0, 0, 0.5], ["S", "6c", 0, 0, 0.1091]], "relaxed_in": "r²SCAN+rVV10", "starting_structure": "a calculated one from the Alexandria database"}, "values": {"plasma_frequency_eV": 4.33, "rms_fermi_velocity_1e5_m_per_s": 6.24, "resistivity_times_mean_free_path_1e-16_ohm_m2": 17.4, "lowest_plasma_frequency_eV": 2.22, "highest_plasma_frequency_eV": 5.06, "resistivity_times_mean_free_path_along_best_axis_1e-16_ohm_m2": 12.9, "resistivity_times_mean_free_path_along_worst_axis_1e-16_ohm_m2": 56.9}, "ground_state": {"method": "r²SCAN+rVV10", "program": "dft", "energy_above_hull_meV_per_atom": 43, "magnetic_order": "none"}, "notes_on_the_results": {"notes": ["The plasma frequency is 5.06 eV in the ab plane and 2.22 along c, with a root mean square of 4.33. On their own k-mesh, these sums have 0.45 states per eV and atom at the Fermi level.", "The resistivity times λ is 12.9 × 10⁻¹⁶ Ω m² in the ab plane and 56.9 along c, with a harmonic mean of 17.4."]}, "run_times": {"this_property": ["r²SCAN+rVV10 single point with band energies, 3 runs (4 atoms, 578 k-points): from 10 s (bands at 88 k-points) to 21 s (bands at 320 k-points) on 4 vCPUs, summing to 45 s.", "BoltzTraP2, band interpolation and Boltzmann transport, 2 runs (4 atoms, 2 bands): 5 s (88 irreducible k-points) and 5 s (256 irreducible k-points) on 4 vCPUs (AMD EPYC).", "Together these used 3.7 vCPU-minutes."]}}